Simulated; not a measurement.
{"formula": "Ag2In8Sn3", "space_group": "C2/m", "property": "relaxed structure and formation energy", "method": {"name": "r²SCAN", "program": "dft", "known_error": "On alloys and other crystals with few anions or none in our tests, it missed measured formation enthalpies by 0.05 eV per atom and volumes by 1.5% on average. Its competing phases and elements may have used any of our builds. Put on one zero, their energies agreed within 0.13 meV per atom in nine of ten, but about one magnetic run in fifty ended in another state."}, "notes": ["The values with spin–orbit coupling rest on a further run, with no atom moved. All the others leave it out.", "The hull is built from a list of measured and predicted phases of these elements, in the same method. Most of those were relaxed by a learned potential and then loosely by DFT, which in a few left the potential's cell as it was.", "In our tests the cohesive energies of 22 transition metals missed by 0.4 eV per atom on average, and a compound carries its elements' errors in proportion.", "The states at the Fermi level are averaged over about 0.1 eV.", "A label such as In1 counts that element's sites, in the structure's order.", "The formation energy is relative to fcc Ag, tetragonal In and grey Sn.", "Our list of phases has no other structure of this formula, so none was compared.", "r²SCAN puts grey tin, the reference for Sn, about 0.1 eV per atom too far below white tin, the metal (against the real difference in Mehl et al., arXiv:2010.07168). So a metal's formation energy can be about 0.1 eV too high for each Sn atom, as our fit to measured intermetallics also finds, with a wide scatter. That changes its energy above the hull only where elemental Sn is a competing phase."], "structure": {"cell": {"a": 15.719, "b": 8.789, "c": 5.293, "beta": 108.32}, "sites": [["Ag", "4i", 0.2206, 0, 0.1298], ["In", "4i", 0.1577, 0, 0.5641], ["In", "4i", 0.3856, 0, 0.5501], ["In", "8j", 0.1504, 0.3014, 0.0225], ["Sn", "2a", 0, 0, 0], ["Sn", "4h", 0, 0.2299, 0.5]], "relaxed_in": "r²SCAN", "before_relaxation": {"source": "a calculated one from the Alexandria database", "space_group": "C2/m", "cell": {"a": 14.892, "b": 9.053, "c": 5.47, "beta": 106.09}, "sites": [["Ag", "4i", 0.2205, 0, 0.1033], ["In", "4i", 0.1681, 0, 0.5611], ["In", "4i", 0.3873, 0, 0.5188], ["In", "8j", 0.1396, 0.2999, 0.0405], ["Sn", "2a", 0, 0, 0], ["Sn", "4h", 0, 0.2167, 0.5]]}}, "values": {"formation_energy_eV_per_atom": 0.061, "energy_above_hull_meV_per_atom": 92, "cohesive_energy_eV_per_atom": 2.61, "band_gap_eV": 0.0, "states_at_fermi_level_per_eV_per_atom": 0.37, "unenhanced_sommerfeld_coefficient_mJ_per_K2_per_mol_of_atoms": 0.87, "density_g_per_cm3": 7.13, "volume_Å3_per_atom": 26.7, "magnetic_order": "none", "formation_energy_with_spin_orbit_eV_per_atom": 0.061, "band_gap_with_spin_orbit_eV": 0.0, "states_at_fermi_level_with_spin_orbit_per_eV_per_atom": 0.37, "dimensions_of_bonding": 3, "is_polar": false, "nearest_neighbours_Å": {"Ag–In": 2.77, "In–Sn": 3.04}, "neighbours": {"Ag": "7 In at 2.77 to 2.97 Å and 1 Sn at 3.32 Å", "In1": "2 Ag at 2.77 and 2.84 Å (141° apart), 3 Sn (2 at 3.13 and 1 at 3.23 Å) and 5 In (2 at 3.58, 1 at 3.61 and 2 at 3.62 Å)", "In2": "1 Ag at 2.84 Å, 2 Sn at 3.04 Å and 5 In (2 at 3.05, 2 at 3.39 and 1 at 3.61 Å)", "In3": "2 Ag at 2.86 and 2.97 Å, 6 In at 3.05 to 3.62 Å and 2 Sn at 3.09 and 3.53 Å", "Sn1": "6 In (2 at 3.23 and 4 at 3.53 Å), 2 Ag at 3.32 Å and 4 Sn at 3.33 Å", "Sn2": "6 In (2 at 3.04, 2 at 3.09 and 2 at 3.13 Å) and 2 Sn at 3.33 Å"}, "lowest_mixture_of_other_formulas": [{"formula": "AgIn2", "space_group": "Fm-3m", "share_of_atoms": 0.462, "formation_energy_eV_per_atom": -0.066, "structure_is_by_analogy": true}, {"formula": "In", "share_of_atoms": 0.308}, {"formula": "Sn", "share_of_atoms": 0.231}], "energy_above_that_mixture_meV_per_atom": 92}, "notes_on_the_results": {"notes": ["DFT reaches this structure both by itself and after a learned potential has taken the relaxation's first steps. No distortion of lower symmetry was looked for, except any that an order of spins or orbitals brings, so the crystal may be unstable against one.", "The AgIn₂ in the mixture lies 19 meV per atom below a measured form, which is in space group I4/mcm (COD 1509415).", "No lower state came from starting with parallel or opposed spins."]}, "run_times": {"relaxation_and_ground_state": ["The learned potential PET-MAD, first guess at the structure, which DFT may not use (13 atoms): 12 s on 4 vCPUs (AMD EPYC).", "r²SCAN single point, 3 runs (13 atoms): from 24 s (96 k-points, light settings) to 28 s (32 k-points, spin-polarised) on 4 vCPUs (Intel Xeon), summing to 79 s.", "r²SCAN single point, 8 runs: from 10 s (13 atoms, 96 k-points, spin-polarised, light settings) to 44 s (26 atoms, 48 k-points, spin-polarised, light settings) on 16 vCPUs (Intel Xeon), summing to 3.3 min.", "r²SCAN relaxation, 4 runs (13 atoms): from 10 s (45 k-points, 7 steps) to 50 s (135 k-points, 10 steps) on 16 vCPUs, summing to 2.2 min.", "r²SCAN single point with band energies (13 atoms, 135 k-points, bands at 210 k-points): 35 s on 16 vCPUs (Intel Xeon).", "r²SCAN single point with density of states (13 atoms, 60 k-points, 480-point k-mesh for the density of states): 14 s on 16 vCPUs (Intel Xeon).", "r²SCAN+SOC single point with density of states (13 atoms, 60 k-points, 480-point k-mesh for the density of states): 1.8 min on 16 vCPUs (Intel Xeon).", "Together these used 2.3 vCPU-hours."]}}